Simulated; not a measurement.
{"formula": "Bi2CdS4", "space_group": "C2/m", "property": "relaxed structure and ground state", "method": {"name": "PBEsol", "program": "dft", "in_general": "The crystal is relaxed with density functional theory in a plane-wave PAW code, using PBEsol, a GGA functional, with spin. DFT starts from a learned potential's guess (PET-MAD or PET-OMat) where that lies near the starting structure, and from the starting structure too where the guess goes far. A few collinear magnetic orders are tried wherever a moment survives, and the relaxation keeps the starting symmetry unless such an order lowers it. All this is at 0 K, for perfectly ordered crystals, without zero-point energy, spin–orbit coupling, a Hubbard U or long-range dispersion forces.", "caveats": ["Spin–orbit coupling, which is left out, may narrow or close this gap. In our tests on 266 insulators with bismuth, pooled over methods from PBE and r²SCAN to hybrids and G₀W₀, it took 0.45 eV off the gap in the median, and up to 1.7."]}, "structure": {"cell": {"a": 12.986, "b": 3.959, "c": 14.516, "beta": 116.35}, "sites": [["Bi", "4i", 0.2136, 0, 0.3673], ["Bi", "4i", 0.3459, 0, 0.1429], ["Cd", "2a", 0, 0, 0], ["Cd", "2c", 0, 0, 0.5], ["S", "4i", 0.0045, 0, 0.176], ["S", "4i", 0.1745, 0, 0.683], ["S", "4i", 0.334, 0, 0.9563], ["S", "4i", 0.3934, 0, 0.5579]], "relaxed_in": "PBEsol", "starting_structure": "a calculated one from the Open Quantum Materials Database", "before_relaxation": {"space_group": "C2/m", "cell": {"a": 13.383, "b": 4.022, "c": 14.665, "beta": 116.51}, "sites": [["Bi", "4i", 0.2178, 0, 0.3686], ["Bi", "4i", 0.3482, 0, 0.1395], ["Cd", "2a", 0, 0, 0], ["Cd", "2c", 0, 0, 0.5], ["S", "4i", 0.0026, 0, 0.1753], ["S", "4i", 0.1722, 0, 0.6798], ["S", "4i", 0.332, 0, 0.9537], ["S", "4i", 0.389, 0, 0.5576]]}}, "values": {"volume_Å3_per_atom": 23.88, "density_g_per_cm3": 6.54, "formation_energy_eV_per_atom": -0.457, "band_gap_eV": 1.22, "least_direct_gap_eV": 1.36, "magnetic_order": "none"}, "notes_on_the_results": {"notes": ["Relaxed Bi₂CdS₄: space group C2/m, 14 atoms in the primitive cell, 23.88 Å³ per atom, 6.54 g/cm³", "Neighbours: Bi1 has 6 S at 2.72 to 2.90 Å [BiS₆ octahedron, angles 86 to 97°]. Bi2 has 7 S (5 at 2.64 to 2.91 and 2 at 3.31 Å). Cd1 and Cd2 have 6 S at 2.53 to 2.78 Å [CdS₆ octahedron, uneven bonds, angles 84 to 96°]. S1 has 1 Cd at 2.53 Å and 3 Bi (2 at 2.74 and 1 at 2.90 Å). S2 has 1 Cd at 2.62 Å and 4 Bi (2 at 2.74 and 2 at 3.31 Å). S3 and S4 have 3 Bi at 2.64 to 2.91 Å and 2 Cd at 2.75 to 2.78 Å. The shortest Bi–Cd distance is 3.89 Å, Bi–Bi 3.96 Å and Cd–Cd 3.96 Å.", "Formation energy: −0.457 eV per atom, from rhombohedral Bi (space group R-3m), hcp Cd (space group P6_3/mmc) and orthorhombic S₈ (space group Fddd).", "Magnetism: no moments survive from a start with parallel spins.", "Band gap (PBEsol): 1.22 eV, indirect, from a point near k = (0, 0.33, 0) to a point near k = (0.67, 0, 0). The least direct gap is 1.36 eV, at a point near k = (0.67, 0, 0). Spin–orbit coupling, which is left out, may narrow or close this gap. In our tests on 266 insulators with bismuth, pooled over methods from PBE and r²SCAN to hybrids and G₀W₀, it took 0.45 eV off the gap in the median, and up to 1.7. Here k is in the reciprocal axes of the conventional cell."]}, "run_times": {"this_calculation": ["The learned potential PET-MAD, first guess at the structure, which DFT may not use (14 atoms): 14 s on 4 vCPUs (AMD EPYC).", "PBEsol single point, 2 runs (14 atoms): 8 s (36 k-points, spin-polarised) and 10 s (144 k-points) on 4 vCPUs (AMD EPYC).", "PBEsol relaxation (14 atoms, 36 k-points, 8 steps): 12 s on 4 vCPUs (AMD EPYC).", "PBEsol single point with band energies (14 atoms, 36 k-points, bands at 100 k-points): 14 s on 16 vCPUs (Intel Xeon).", "PBEsol single point with band energies (14 atoms, 36 k-points, bands at 49 k-points): 11 s on 4 vCPUs (AMD EPYC).", "Together these used 7.4 vCPU-minutes."]}}